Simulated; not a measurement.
{"material": "amorphous SiO₂/largely crystalline HfO₂ with an oxide layer of 50% Gd and 50% Ho", "family": "dipole layers between amorphous silica and largely crystalline hafnia", "design": {"dopant": "Ho", "codopant": "Gd", "share": 50}, "added_cations_1e14_per_cm2": {"Gd": 3.63, "Ho": 3.63}, "method": "Learned potentials made this structure. NEP89 quenched the two films, and PET-MAD relaxed them, and then, with every mass set to 25 u, melted the middle of the stack at 5000 K, held it at 3200 K for 4.5 ps, cooled it to 1400 K in 9 ps and then to 100 K, and relaxed it. r²SCAN in VASP at 420 eV (PAW, Γ point, dipole correction) then relaxed it for up to 12 steps, towards 0.12 eV/Å. Atoms tagged 0 stayed where the potentials put them, and those tagged 2 moved as one body. A threshold shift is the vacuum step of a blank, which is the same stack with a layer of HfO₂, less this stack's. The learned potential is poor for open 4f shells, so it melted Y in place of Gd, and only the DFT relaxation tells the two apart. There Gd is trivalent, with its 4f electrons held in the core, so their levels are left out of the gap. The learned potential is poor for open 4f shells, so it melted Y in place of Ho, and only the DFT relaxation tells the two apart. There Ho is trivalent, with its 4f electrons held in the core, so their levels are left out of the gap. Our DFT code has no PAW file of Eu, Gd or Yb with 4f in the core, so VASP calculated these cells. The undoped ones are our DFT code's.", "check_against_measurements": "This method missed its check: for six elements, differences between mean shifts were 0.32 V off, where 0.25 was allowed and predicting no change gives 0.44. That supports a large change's direction, and not its size. The other quantities are unchecked. Measured with Gd alone, in other stacks: about −0.35 V from a cap of unknown dose, though +0.11 V without the gate's silicon overlayer (Caraveo-Frescas et al., Applied Physics Letters, 2012). No measured shift was compared for Ho.", "limits": "There is no silicon channel, gate metal or fixed charge, and the layer was put at the interface by hand. The potentials have no explicit long-range electrostatics. PET-MAD's energies favour large dipoles more than r²SCAN's do, so it probably exaggerates differences between layers. The slab's free faces can set its gap. The melt's height is fixed by an assumed volume for each oxide, which the added thickness mostly repeats.", "note": "This is one small glass. Its step scatters from glass to glass by 0.6 to 1.2 V, depending on the layer, so only the mean of many is a prediction. A state's shares are of its weight inside VASP's PAW spheres, and another division would give other shares.", "caution": "Some of these results are doubtful; see the notes after them.", "zero_of_the_shifts": "The blank only adds HfO₂ to HfO₂, which should shift nothing, yet its vacuum step lies 0.26 ± 0.05 V from that of the stack with no layer, for an unknown cause. So the zero of these shifts is unsure by about that much, and those from the blank were mostly more negative than the measured ones.", "threshold_shift_of_all_cells_V": {"mean": -0.358, "standard_error": 0.07, "cells": 127, "mean_from_the_stack_with_no_layer": -0.099}, "r2SCAN": {"vacuum_step_hafnia_less_silica_eV": -0.461, "slab_gap_eV": 4.193, "highest_filled_state_shares": {"Si": 0.0, "O": 0.9, "Hf": 0.05, "Ho": 0.02, "Gd": 0.03}, "lowest_empty_state_shares": {"Si": 0.13, "O": 0.3, "Hf": 0.01, "Ho": 0.05, "Gd": 0.5}, "threshold_shift_V": -0.943, "largest_force_left_eV_per_angstrom": 0.308, "dopants": {"Gd": {"effective_coordination_number": 4.51, "oxygen_bond_angstrom": 2.25, "share_of_its_oxygens_on_Si": 0.58, "share_of_its_oxygens_on_Hf": 0.32}, "Ho": {"effective_coordination_number": 5.22, "oxygen_bond_angstrom": 2.245, "share_of_its_oxygens_on_Si": 0.39, "share_of_its_oxygens_on_Hf": 0.56}}, "Si_O_Si_bridges": 42, "oxygens_on_one_Si": 12, "O_O_bonds": 0}, "structure_from_the_learned_potentials": {"cell_angstrom": [10.5, 10.5, 29.0], "elements": "Si O Si O O Si Si O Si O O O O Si O Si O O O O Si O Si O O Si Si Si O O O O Si O O Si O O O Si O O O Si O Si O O O O O O O Si Si O O O O O O O Si Si Si O Si O O Si O O O Hf O O O Hf Hf O Hf O O O O O O O O O O Hf O O O Hf O O O Hf O O O O O Hf O O O Hf O Hf O Hf Hf O Hf O O O O O Hf Hf O Hf Hf O O O Hf O Hf Hf O O Hf O O O Hf O Hf Hf O Ho O O Gd O O Ho Gd O O O Ho O Gd O O Ho Gd O", "tags": "00001100011011111111101000011110101011010100110101001100111000000000110012211121221212212221111111212211222122122122121112221111221221122122211111111111111111111111", "positions_angstrom": [[4.75, 7.036, 8.812], [2.42, 5.132, 6.066], [0.911, 1.338, 6.33], [9.968, 1.146, 5.562], [8.178, 1.184, 12.255], [7.294, 5.54, 9.531], [4.015, 5.354, 6.443], [6.361, 6.863, 9.022], [9.177, 10.267, 5.994], [10.048, 8.21, 9.692], [2.697, 1.722, 11.251], [8.077, 5.046, 8.164], [3.315, 4.026, 15.602], [4.091, 0.937, 11.048], [6.283, 4.571, 10.265], [0.427, 8.491, 12.769], [3.343, 4.614, 10.346], [9.819, 7.268, 12.658], [4.427, 0.999, 9.483], [2.125, 8.842, 9.536], [1.929, 4.691, 9.608], [4.184, 5.686, 8.052], [3.012, 8.573, 10.859], [8.884, 2.545, 8.276], [4.571, 6.675, 5.655], [6.017, 2.934, 6.418], [1.333, 4.062, 6.659], [6.79, 1.874, 12.785], [1.899, 8.194, 12.026], [7.621, 8.374, 11.626], [5.303, 1.798, 11.883], [9.097, 10.41, 7.634], [2.599, 4.587, 14.206], [2.568, 8.235, 5.674], [3.839, 9.871, 11.467], [8.727, 3.839, 7.303], [10.183, 9.874, 12.242], [7.011, 0.689, 9.826], [7.56, 3.459, 6.214], [8.313, 6.975, 12.002], [10.188, 4.301, 6.666], [6.995, 3.509, 12.869], [1.618, 2.688, 5.824], [0.97, 7.788, 9.027], [1.408, 6.233, 9.335], [9.685, 0.827, 11.739], [4.386, 8.223, 7.751], [0.243, 1.936, 12.227], [6.209, 0.022, 7.67], [9.675, 0.668, 10.076], [0.701, 8.116, 7.492], [10.209, 9.089, 5.474], [1.004, 3.816, 10.677], [1.568, 2.774, 11.791], [6.171, 10.5, 6.04], [0.667, 1.459, 7.93], [8.391, 6.116, 10.595], [6.143, 4.597, 15.026], [4.119, 7.46, 10.298], [5.818, 1.536, 5.579], [7.659, 10.104, 5.464], [1.819, 3.884, 8.181], [4.148, 8.184, 6.128], [5.887, 1.155, 8.78], [1.2, 8.951, 6.188], [4.926, 4.071, 6.026], [9.696, 1.158, 8.52], [5.078, 9.391, 5.539], [7.418, 6.069, 13.069], [7.418, 4.701, 14.013], [1.77, 10.483, 6.2], [5.759, 2.565, 7.989], [4.226, 0.681, 19.492], [4.346, 2.382, 23.111], [0.346, 9.386, 21.523], [6.745, 4.129, 19.853], [4.194, 4.148, 19.623], [5.215, 9.368, 19.328], [7.012, 7.632, 22.008], [9.208, 5.748, 17.729], [4.349, 5.881, 23.11], [3.203, 0.633, 23.533], [6.477, 9.297, 17.72], [5.645, 7.631, 23.481], [9.434, 4.171, 19.717], [0.348, 5.884, 21.523], [5.597, 9.385, 21.525], [9.005, 9.457, 18.13], [0.393, 4.132, 23.478], [8.122, 2.382, 21.72], [8.125, 5.883, 21.718], [2.712, 4.166, 18.16], [6.675, 5.896, 17.833], [3.988, 5.827, 17.748], [0.884, 8.679, 17.723], [5.332, 5.931, 19.39], [3.945, 2.498, 17.743], [9.116, 2.498, 17.9], [8.453, 4.133, 23.531], [0.088, 5.865, 19.42], [5.594, 2.384, 21.524], [3.204, 7.634, 23.532], [1.513, 4.182, 19.877], [1.461, 7.565, 19.902], [0.343, 2.382, 21.52], [9.598, 2.382, 23.108], [3.202, 4.133, 23.536], [1.507, 0.499, 19.629], [5.644, 4.132, 23.48], [9.601, 9.382, 23.111], [6.724, 0.696, 19.784], [9.597, 5.882, 23.108], [0.396, 0.634, 23.48], [7.983, 4.166, 18.257], [1.761, 4.133, 22.007], [2.874, 9.384, 21.721], [2.709, 0.791, 17.917], [5.597, 5.882, 21.523], [4.503, 0.512, 15.922], [6.696, 7.655, 19.814], [1.344, 5.751, 17.8], [8.455, 0.635, 23.535], [4.348, 9.383, 23.11], [7.011, 0.633, 22.01], [6.558, 2.539, 17.71], [0.046, 9.308, 19.455], [8.01, 7.609, 18.053], [8.298, 0.387, 16.167], [2.872, 2.384, 21.722], [2.875, 5.882, 21.721], [5.307, 2.392, 19.401], [5.644, 0.634, 23.482], [1.761, 0.632, 22.006], [2.617, 7.541, 18.075], [3.838, 5.459, 13.537], [8.123, 9.383, 21.727], [1.763, 7.633, 22.007], [4.167, 7.606, 19.55], [8.454, 7.63, 23.534], [0.395, 7.634, 23.479], [7.01, 4.133, 22.007], [9.392, 7.516, 19.591], [8.039, 0.765, 18.167], [0.085, 2.418, 19.399], [2.801, 7.414, 16.057], [3.063, 9.346, 15.254], [8.776, 4.621, 14.83], [0.779, 8.74, 14.332], [8.096, 9.164, 9.729], [9.505, 0.716, 19.654], [1.235, 5.312, 14.509], [5.127, 2.599, 15.834], [4.804, 4.333, 11.758], [8.754, 7.828, 16.095], [1.664, 0.24, 16.284], [1.438, 2.535, 17.916], [4.662, 6.3, 15.535], [2.392, 3.405, 13.049], [10.147, 9.66, 16.094], [5.09, 8.321, 14.908], [6.363, 1.342, 14.226], [10.136, 6.073, 15.653], [6.393, 9.91, 15.504], [3.566, 9.364, 17.866]]}, "structure_after_r2SCAN": {"cell_angstrom": [10.5, 10.5, 29.0], "elements": "Si O Si O O Si Si O Si O O O O Si O Si O O O O Si O Si O O Si Si Si O O O O Si O O Si O O O Si O O O Si O Si O O O O O O O Si Si O O O O O O O Si Si Si O Si O O Si O O O Hf O O O Hf Hf O Hf O O O O O O O O O O Hf O O O Hf O O O Hf O O O O O Hf O O O Hf O Hf O Hf Hf O Hf O O O O O Hf Hf O Hf Hf O O O Hf O Hf Hf O O Hf O O O Hf O Hf Hf O Ho O O Gd O O Ho Gd O O O Ho O Gd O O Ho Gd O", "tags": "00001100011011111111101000011110101011010100110101001100111000000000110012211121221212212221111111212211222122122122121112221111221221122122211111111111111111111111", "positions_angstrom": [[4.75, 7.036, 8.812], [2.42, 5.132, 6.066], [0.911, 1.338, 6.33], [9.968, 1.146, 5.562], [8.206, 0.944, 12.178], [7.27, 5.523, 9.502], [4.015, 5.354, 6.443], [6.361, 6.863, 9.022], [9.177, 10.267, 5.994], [10.062, 8.214, 9.712], [2.638, 1.652, 11.07], [8.077, 5.046, 8.164], [3.198, 3.9, 15.444], [4.052, 0.899, 10.944], [6.255, 4.552, 10.213], [0.463, 8.318, 12.629], [3.32, 4.615, 10.341], [9.865, 7.107, 12.517], [4.405, 0.9, 9.383], [2.155, 8.834, 9.48], [1.907, 4.687, 9.609], [4.184, 5.686, 8.052], [3.034, 8.541, 10.802], [8.884, 2.545, 8.276], [4.571, 6.675, 5.655], [6.017, 2.934, 6.418], [1.333, 4.062, 6.659], [6.826, 1.745, 12.569], [1.927, 8.061, 11.904], [7.633, 8.29, 11.684], [5.28, 1.764, 11.728], [9.097, 10.41, 7.634], [2.506, 4.49, 14.058], [2.568, 8.235, 5.674], [3.826, 9.845, 11.425], [8.727, 3.839, 7.303], [10.255, 9.754, 12.191], [7.009, 0.712, 9.836], [7.56, 3.459, 6.214], [8.33, 6.864, 11.962], [10.188, 4.301, 6.666], [7.226, 3.33, 12.627], [1.618, 2.688, 5.824], [0.97, 7.788, 9.027], [1.39, 6.228, 9.324], [9.738, 0.705, 11.699], [4.386, 8.223, 7.751], [0.255, 1.846, 12.19], [6.209, 0.022, 7.67], [9.702, 0.61, 10.046], [0.701, 8.116, 7.492], [10.209, 9.089, 5.474], [0.97, 3.792, 10.652], [1.558, 2.698, 11.703], [6.171, 10.5, 6.04], [0.667, 1.459, 7.93], [8.393, 6.096, 10.52], [5.959, 4.308, 14.569], [4.145, 7.439, 10.286], [5.818, 1.536, 5.579], [7.659, 10.104, 5.464], [1.819, 3.884, 8.181], [4.148, 8.184, 6.128], [5.887, 1.155, 8.78], [1.2, 8.951, 6.188], [4.926, 4.071, 6.026], [9.696, 1.158, 8.52], [5.078, 9.391, 5.539], [7.497, 5.89, 12.992], [7.426, 4.474, 13.856], [1.77, 10.483, 6.2], [5.759, 2.565, 7.989], [4.186, 0.461, 19.068], [4.285, 2.175, 22.665], [0.285, 9.178, 21.077], [6.695, 3.944, 19.387], [4.144, 3.928, 19.211], [5.151, 9.16, 18.92], [6.951, 7.425, 21.562], [9.099, 5.629, 17.412], [4.288, 5.674, 22.664], [3.142, 0.426, 23.087], [6.4, 9.057, 17.323], [5.584, 7.423, 23.035], [9.361, 3.981, 19.269], [0.287, 5.677, 21.077], [5.536, 9.177, 21.078], [8.918, 9.278, 17.75], [0.332, 3.925, 23.032], [8.061, 2.175, 21.274], [8.064, 5.675, 21.272], [2.648, 3.958, 17.743], [6.544, 5.73, 17.338], [3.882, 5.64, 17.45], [0.825, 8.486, 17.327], [5.277, 5.718, 18.98], [3.868, 2.277, 17.38], [9.051, 2.329, 17.48], [8.392, 3.925, 23.085], [0.003, 5.681, 19.022], [5.533, 2.176, 21.078], [3.144, 7.426, 23.086], [1.436, 3.998, 19.446], [1.394, 7.348, 19.483], [0.282, 2.174, 21.074], [9.537, 2.174, 22.661], [3.141, 3.926, 23.09], [1.463, 0.281, 19.245], [5.583, 3.924, 23.034], [9.54, 9.174, 22.665], [6.67, 0.492, 19.363], [9.536, 5.674, 22.662], [0.335, 0.426, 23.034], [7.93, 3.988, 17.778], [1.7, 3.925, 21.561], [2.814, 9.176, 21.275], [2.646, 0.59, 17.558], [5.536, 5.674, 21.077], [4.45, 0.288, 15.564], [6.644, 7.427, 19.392], [1.228, 5.551, 17.374], [8.394, 0.427, 23.089], [4.287, 9.175, 22.664], [6.95, 0.425, 21.563], [6.481, 2.336, 17.287], [-0.029, 9.122, 19.043], [7.938, 7.452, 17.676], [8.224, 0.237, 15.805], [2.811, 2.176, 21.276], [2.814, 5.674, 21.275], [5.246, 2.191, 18.99], [5.584, 0.427, 23.036], [1.7, 0.424, 21.56], [2.556, 7.334, 17.726], [3.699, 5.43, 13.426], [8.062, 9.176, 21.281], [1.702, 7.425, 21.56], [4.123, 7.417, 19.165], [8.393, 7.422, 23.088], [0.334, 7.426, 23.033], [6.95, 3.925, 21.56], [9.336, 7.356, 19.205], [7.984, 0.607, 17.773], [0.013, 2.259, 18.975], [2.779, 7.139, 15.738], [3.032, 9.085, 15.007], [8.615, 4.421, 14.925], [0.833, 8.457, 14.182], [8.052, 9.1, 9.744], [9.47, 0.544, 19.21], [1.058, 5.078, 14.196], [5.04, 2.356, 15.525], [4.798, 4.304, 11.773], [8.696, 7.66, 15.726], [1.637, 0.081, 15.896], [1.38, 2.323, 17.528], [4.686, 6.114, 15.346], [2.472, 3.252, 12.931], [10.104, 9.548, 15.725], [5.022, 8.065, 14.58], [6.319, 1.223, 13.978], [10.124, 5.959, 15.449], [6.348, 9.676, 15.108], [3.487, 9.143, 17.449]]}, "notes_on_the_results": {"known_limit": "Where our DFT code holds a lanthanide's 4f shell in the core, it uses pslibrary's PAW files with an added f projector. That projector was set by agreement with VASP, so a repeat in VASP isn't wholly independent. "}, "run_times": ["melt and quench of 2 cells with the learned potential PET-MAD, 64 runs (164 atoms): 2,110 to 5,670 s each on 4 vCPUs (AMD EPYC, Intel Xeon).", "r²SCAN relaxation in VASP, 128 runs (164 atoms): 1,532 to 10,243 s each on 16 vCPUs (AMD EPYC, Intel Xeon).", "HSE06 single point in VASP, 4 runs (164 atoms): 1,679 to 2,540 s each on 16 vCPUs (AMD EPYC, Intel Xeon)."]}